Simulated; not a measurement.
{"formula": "In3SBr7", "space_group": "P3m1", "property": "electric field gradients and quadrupole couplings", "method": {"name": "r²SCAN+rVV10", "program": "dft", "known_error": "In our tests on 74 crystals, 83 quadrupole couplings of various elements lay typically 10% from the measured ones, and within 25% four times in five, though small ones can be far off."}, "notes": ["The gradients are for atoms at rest. Vzz is the tensor's principal value of largest size. A coupling is the size of eQVzz/h, for the isotope's tabulated quadrupole moment Q (Stone, IAEA, INDC(NDS)-0833, 2021). A site's number counts its element's sites in the structure's order.", "Spin–orbit coupling is left out, which can move the gradients at and beside In. In our tests it moved some heavy elements' by next to nothing, and Bi's in Bi₂Se₃ by over half.", "The remaining notes are on the crystal's structure and ground state.", "The gap of a halide in r²SCAN+rVV10 is typically 25 to 35% too narrow, by our tests."], "values": {"sites": {"In": {"Vzz_1e21_V_per_m2": -3.26, "asymmetry": 0.01, "isotope": "115In", "quadrupole_coupling_size_MHz": 60.9, "highest_NQR_line_MHz": 10.1}, "S": {"Vzz_1e21_V_per_m2": -4.89, "asymmetry": 0.0, "isotope": "33S", "quadrupole_coupling_size_MHz": 8.2, "highest_NQR_line_MHz": 4.1}, "Br1": {"Vzz_1e21_V_per_m2": -6.87, "asymmetry": 0.0, "Vzz_axis": "along c", "isotope": "79Br", "quadrupole_coupling_size_MHz": 51.3, "highest_NQR_line_MHz": 25.6}, "Br2": {"Vzz_1e21_V_per_m2": -29.7, "asymmetry": 0.35, "Vzz_axis": "at 89° to its shortest bond (to In)", "isotope": "79Br", "quadrupole_coupling_size_MHz": 222, "highest_NQR_line_MHz": 113}, "Br3": {"Vzz_1e21_V_per_m2": -29.7, "asymmetry": 0.22, "Vzz_axis": "at 89° to its shortest bond (to In)", "isotope": "79Br", "quadrupole_coupling_size_MHz": 222, "highest_NQR_line_MHz": 112}}}, "structure": {"cell": {"a": 7.696, "c": 6.232}, "sites": [["In", "3d", 0.1576, 0.8424, 0], ["S", "1a", 0, 0, 0.2246], ["Br", "1b", "1/3", "2/3", 0.7446], ["Br", "3d", 0.4982, 0.5018, 0.2326], ["Br", "3d", 0.8343, 0.1657, 0.7361]], "relaxed_in": "r²SCAN+rVV10", "starting_structure": "a calculated one, made by putting other elements into a structure from the Materials Project or the Crystallography Open Database and relaxing it with the learned potential PET-OMat"}, "ground_state": {"method": "r²SCAN+rVV10", "program": "dft", "energy_above_hull_meV_per_atom": 12, "magnetic_order": "none"}, "notes_on_the_results": {"notes": ["By Löwdin's projections, Br1's p orbital along the axis of Vzz holds 1.80 electrons, and the two across it 1.72 each on average; Br2's p orbital along the axis of Vzz holds 1.94 electrons, and the two across it 1.68 each on average; Br3's p orbital along the axis of Vzz holds 1.94 electrons, and the two across it 1.69 each on average. These counts move charge from anions to cations, so they compare only between sites with like neighbours, and to about 0.03 electron. In our tests such counts followed large changes of a gradient, but not always those of about 10%."]}, "run_times": {"this_property": ["r²SCAN+rVV10 single point with electric field gradients (11 atoms, 150 k-points): 27 s on 4 vCPUs (Intel Xeon).", "r²SCAN+rVV10 single point (11 atoms, 150 k-points): 37 s on 4 vCPUs (AMD EPYC).", "Together these used 4.3 vCPU-minutes."]}}